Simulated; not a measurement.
{"formula": "FePt6Cu5", "space_group": "Immm", "property": "plasma frequency and Fermi velocity", "method": {"name": "r²SCAN", "program": "The DFT code and BoltzTraP2 26.3.1", "known_error": "In our tests on 28 metals, its plasma frequencies missed the measured ones by 13% in the median and were mostly too high, most of all in the magnets Fe and FeSn, at 1.7 and 2.6 times the measured."}, "notes": ["BoltzTraP2 interpolated the bands from 4163 irreducible k-points. The sums over the Fermi surface are at 300 K, without spin–orbit coupling. The plasma frequency is Drude's, unscreened. All electrons are taken to have one mean free path λ, which isn't calculated. Correlations that make electrons heavier are left out.", "These are the figures of the magnetic order that is given, and can change much with that order.", "The remaining notes are on the crystal's structure and ground state.", "r²SCAN puts the magnetic metals Cr, Fe and Co too low in energy beside many of their compounds, so one that has been made can seem unstable, most of all where that element is among its competing phases.", "r²SCAN can give a metal moments that are too large, or that the real one lacks, and can choose the wrong order."], "structure": {"cell": {"a": 3.906, "b": 7.112, "c": 11.709}, "sites": [["Fe", "2a", 0, 0, 0], ["Pt", "4h", 0, 0.2537, 0.5], ["Pt", "8l", 0, 0.248, 0.1664], ["Cu", "2d", 0.5, 0, 0.5], ["Cu", "4i", 0, 0, 0.3342], ["Cu", "4j", 0.5, 0, 0.1688]], "relaxed_in": "r²SCAN", "starting_structure": "a calculated one from the Alexandria database"}, "values": {"plasma_frequency_eV": 5.76, "rms_fermi_velocity_1e5_m_per_s": 6.2, "resistivity_times_mean_free_path_1e-16_ohm_m2": 10.5, "lowest_plasma_frequency_eV": 5.44, "highest_plasma_frequency_eV": 6.16, "resistivity_times_mean_free_path_along_best_axis_1e-16_ohm_m2": 9.08, "resistivity_times_mean_free_path_along_worst_axis_1e-16_ohm_m2": 11.8, "spin_polarisation_of_current_percent": 39}, "ground_state": {"method": "r²SCAN", "program": "dft", "energy_above_hull_meV_per_atom": 9, "magnetic_order": "ferromagnetic"}, "notes_on_the_results": {"notes": ["The plasma frequency is 6.16 eV along a, 5.65 along c and 5.44 along b, with a root mean square of 5.76.", "The resistivity times λ is 9.08 × 10⁻¹⁶ Ω m² along a, 10.9 along c and 11.8 along b, with a harmonic mean of 10.5.", "The mean plasma frequency is 4.80 eV for the majority spin and 3.18 eV for the minority spin, which add in squares. In these sums the two spins have 0.18 and 0.27 states per eV and atom, with root-mean-square velocities of 8.14 and 4.44 × 10⁵ m/s. With one relaxation time, the current's spin polarisation is 39%, in favour of the majority spin."]}, "run_times": {"this_property": ["r²SCAN single point with band energies, 25 runs (12 atoms, 640 k-points, spin-polarised): from 20 s (bands at 346 k-points) to 89 s (bands at 221 k-points) on 16 vCPUs, summing to 23 min.", "BoltzTraP2, band interpolation and Boltzmann transport, 4 runs (12 atoms, 18 bands): from 19 s (221 irreducible k-points) to 40 s (1,513 irreducible k-points) on 4 vCPUs (AMD EPYC), summing to 1.7 min.", "BoltzTraP2, band interpolation and Boltzmann transport (12 atoms, 18 bands, 4,163 irreducible k-points): 2.4 min on 32 vCPUs (AMD EPYC).", "Together these used 7.4 vCPU-hours."]}}